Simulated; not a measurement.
{"formula": "Zr4Co7Ge6", "space_group": "Im-3m", "property": "relaxed structure and formation energy", "method": {"name": "r²SCAN", "program": "dft", "known_error": "On magnetic metals in our tests, it missed measured formation enthalpies by 0.08 eV per atom and volumes by 2% on average. Its competing phases and elements may have used one too. Put on one zero, their energies agreed within 0.13 meV per atom in nine of ten, but about one magnetic run in fifty ended in another state."}, "notes": ["A learned potential took the relaxation's first steps, and DFT finished it. No distortion of lower symmetry was looked for, except any that an order of spins or orbitals brings, so the crystal may be unstable against one.", "The hull is built from a list of measured and predicted phases of these elements, in the same method. Most of those were relaxed by a learned potential and then loosely by DFT, which in a few left the potential's cell as it was.", "In our tests the cohesive energies of 22 transition metals missed by 0.4 eV per atom on average, and a compound carries its elements' errors in proportion.", "The states at the Fermi level are averaged over about 0.1 eV.", "A label such as Co1 counts that element's sites, in the structure's order.", "The formation energy is relative to ω-Zr (lower in r²SCAN than its usual form), ferromagnetic fcc Co (lower in r²SCAN than its usual form) and diamond Ge.", "Our list of phases has no other structure of this formula, so none was compared.", "r²SCAN puts the magnetic metals Cr, Fe and Co too low in energy beside many of their compounds, so one that has been made can seem unstable, most of all where that element is among its competing phases. In our tests, the formation energies of CoSb, Co₂P, Zr₂Co, HfCo₂, FeGe, FeSi and Cr₃Si lay about 0.1 to 0.2 eV per atom above measured ones, but those of Pt's alloys with Cr or Fe (CrPt₃, FePt, FePt₃ and Fe₃Pt) lay about as far below.", "r²SCAN can give a metal moments that are too large, or that the real one lacks, and can choose the wrong order."], "caution": "Some of these results are doubtful; see the notes after them.", "structure": {"cell": {"a": 7.852}, "sites": [["Zr", "8c", 0.25, 0.25, 0.25], ["Co", "2a", 0, 0, 0], ["Co", "12d", 0.25, 0, 0.5], ["Ge", "12e", 0.3171, 0, 0]], "relaxed_in": "r²SCAN", "before_relaxation": {"source": "a calculated one from the Materials Project", "space_group": "Im-3m", "cell": {"a": 7.824}, "sites": [["Zr", "8c", 0.25, 0.25, 0.25], ["Co", "2a", 0, 0, 0], ["Co", "12d", 0.25, 0, 0.5], ["Ge", "12e", 0.32, 0, 0]]}}, "values": {"formation_energy_eV_per_atom": -0.535, "energy_above_hull_meV_per_atom": 0, "cohesive_energy_eV_per_atom": 5.19, "band_gap_eV": 0.0, "states_at_fermi_level_per_eV_per_atom": 0.4, "unenhanced_sommerfeld_coefficient_mJ_per_K2_per_mol_of_atoms": 0.94, "density_g_per_cm3": 8.32, "volume_Å3_per_atom": 14.24, "magnetic_order": "ferrimagnetic", "kind_of_order_is_decided_in_this_method": true, "net_moment_μB_per_formula_unit": 0.98, "dimensions_of_bonding": 3, "is_polar": false, "nearest_neighbours_Å": {"Co–Ge": 2.43, "Zr–Co": 2.78}, "neighbours": {"Zr": "6 Co at 2.78 Å and 6 Ge at 2.83 Å [distorted cuboctahedron]", "Co1": "6 Ge at 2.49 Å [octahedron]", "Co2": "4 Ge at 2.43 Å, 4 Co at 2.78 Å and 4 Zr at 2.78 Å [distorted cuboctahedron]", "Ge": "5 Co (4 at 2.43 and 1 at 2.49 Å) and 4 Zr at 2.83 Å"}, "shortest_distances_of_other_pairs_Å": {"Ge–Ge": 2.87, "Zr–Zr": 3.93}, "lowest_mixture_of_other_formulas": [{"formula": "Zr3Co4Ge4", "space_group": "Immm", "share_of_atoms": 0.863, "formation_energy_eV_per_atom": -0.59, "structure_is_from": "Alexandria"}, {"formula": "CoGe", "space_group": "Pnma", "share_of_atoms": 0.078, "formation_energy_eV_per_atom": -0.104, "structure_is_by_analogy": true}, {"formula": "Co", "share_of_atoms": 0.059}], "energy_above_that_mixture_meV_per_atom": -18}, "notes_on_the_results": {"notes": ["The relaxed crystal is itself among the listed phases, one from the Materials Project, and the Materials Project or the COD lists a sample in its space group.", "A non-collinear magnetic order, of which none was calculated, is likely to be lower.", "In its magnetic order, a distortion strains the crystal by up to 0.4% and shifts atoms by up to 0.02 Å, which is averaged out in the structure that is given."]}, "run_times": {"relaxation_and_ground_state": ["r²SCAN single point (17 atoms, 32 k-points, spin-polarised): 37 s on 4 vCPUs (AMD EPYC).", "r²SCAN single point, 3 runs (spin-polarised): from 73 s to 5.1 min (both of those: 34 atoms, 108 k-points, light settings) on 16 vCPUs (AMD EPYC), summing to 11 min.", "r²SCAN relaxation, 5 runs (17 atoms, 6×6×6 k-mesh): from 11 s (5 steps) to 64 s (spin-polarised, 6 steps) on 16 vCPUs, summing to 2.6 min.", "r²SCAN single point, 8 runs (17 atoms, light settings): from 9 s (5×5×5 k-mesh) to 41 s (5×5×5 k-mesh, spin-polarised) on 4 vCPUs (AMD EPYC), summing to 2.9 min.", "r²SCAN single point, 9 runs (spin-polarised): from 15 s (17 atoms, 8×8×8 k-mesh) to 85 s (68 atoms, 4×4×4 k-mesh, light settings) on 16 vCPUs (AMD EPYC), summing to 5.3 min.", "r²SCAN relaxation, 2 runs (spin-polarised, 6 steps): 5.3 min (34 atoms, 5×5×5 k-mesh) and 7.2 min (17 atoms, 6×6×6 k-mesh) on 16 vCPUs (AMD EPYC).", "r²SCAN single point with band energies, 3 runs (17 atoms, 8×8×8 k-mesh, spin-polarised): from 26 s (bands at 30 k-points) to 40 s (bands at 94 k-points) on 16 vCPUs (AMD EPYC), summing to 93 s.", "Together these used 9.0 vCPU-hours."]}}